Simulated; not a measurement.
{"formula": "Ag2HgSnSeS3", "space_group": "Cm", "property": "surface energy and band edges", "of": {"face": "(1 1 0)", "terminations": ["half a plane of Hg, with Se at 0.63 Å beneath it as cut", "half a plane of Hg, with S at 0.83 Å beneath it as cut"]}, "method": {"name": "r²SCAN+rVV10 on a slab, with HSE06 for the band edges that are marked so", "program": "dft", "known_error": "In our tests on ten faces, ionisation energies were on average 0.4 eV off in HSE06 and 0.8 in r²SCAN, and up to 1.1 and 1.7 too low (MgO), and seven faces' affinities 0.3 and 0.4 eV off on average, and up to 0.9 and 1.2; the surface energy is untested."}, "notes": ["The cut leaves half of one plane on each side, and a face that ends in a whole plane can have very different values.", "The cut breaks 3.9 Hg–S (2.58 to 2.61 Å), 2.6 Ag–S (2.50 Å), 2.6 Ag–Se (2.69 Å) and 1.3 Hg–Se (2.63 Å) bonds per nm², for the two new faces together.", "The slab's two sides differ, so its energy and stress are their means, and any pair of numbers is in the order of the terminations.", "The slab is bare and stoichiometric. A learned potential (PET-OMat) chose its cut and starting positions, from which r²SCAN+rVV10 relaxed it, with its middle held. A reconstruction may have been missed.", "The values leave out spin–orbit coupling.", "The remaining notes are on the crystal's structure and ground state.", "r²SCAN+rVV10 puts Cu's and Ag's filled d levels too high, so such a compound's gap is typically 0.6 to 1.1 eV too narrow, and can close."], "caution": "Some of these results are doubtful; see the notes after them.", "structure": {"cell": {"a": 8.248, "b": 8.095, "c": 7.247, "beta": 124.25}, "sites": [["Ag", "4b", 0, 0.2255, 0], ["Hg", "2a", 0.467, 0, 0.4842], ["Sn", "2a", 0.9743, 0, 0.4834], ["Se", "2a", 0.3469, 0, 0.7519], ["S", "2a", 0.8492, 0, 0.7147], ["S", "4b", 0.3644, 0.2616, 0.2384]], "relaxed_in": "r²SCAN+rVV10", "starting_structure": "a calculated one from the Open Quantum Materials Database", "slab": {"atoms": 64, "thickness_A": 20.9, "surface_cell": {"a": 7.23, "b": 10.93, "gamma": 76.0}}}, "values": {"mean_surface_energy_J_per_m2": 0.42, "ionisation_energy_eV": [5.5, 5.59], "electron_affinity_eV": [5.31, 5.4], "ionisation_energy_hse06_eV": [5.87, 5.97], "electron_affinity_hse06_eV": [5.06, 5.17], "mean_tensile_surface_stress_averaged_over_directions_N_per_m": 0.2, "outer_atoms_move_out_from_slab_middle_A": [{"Hg": -1.06}, {"Hg": -1.23}]}, "ground_state": {"method": "r²SCAN+rVV10", "program": "dft", "energy_above_hull_meV_per_atom": 31, "magnetic_order": "none"}, "notes_on_the_results": {"notes": ["Relaxing moves Hg atoms by up to 1.3 Å, so the values are of a face that has rearranged, and may no longer end as it was cut."]}, "run_times": {"this_property": ["The learned potential PET-OMat, first guess at the structure, which DFT may not use (8 atoms): 9 s on 4 vCPUs (AMD EPYC).", "The learned potential PET-OMat, screening and relaxations of candidate slabs, 4 runs (at most 128 atoms): from 42 s (1 face) to 4.3 min (14 faces) on 16 vCPUs (AMD EPYC), summing to 8.0 min.", "r²SCAN+rVV10 single point, 14 runs: from 22 s (16 atoms, 84 k-points) to 4.6 min (64 atoms, 40 k-points, cell with vacuum) on 16 vCPUs (AMD EPYC), summing to 22 min.", "r²SCAN+rVV10 single point, 2 runs (8 atoms): 23 s (150 k-points) and 25 s (144 k-points) on 4 vCPUs (AMD EPYC).", "r²SCAN+rVV10 relaxation in a fixed cell, 4 runs (cell with vacuum): from 58 s (24 atoms, 16 k-points, 7 steps) to 2.7 min (64 atoms, 12 k-points, 6 steps) on 16 vCPUs (AMD EPYC), summing to 6.7 min.", "r²SCAN+rVV10 single point with band energies (64 atoms, 12 k-points, bands at 17 k-points, cell with vacuum): 2.4 min on 16 vCPUs (AMD EPYC).", "r²SCAN+rVV10 single point with band energies, 2 runs (8 atoms, bands at 1 k-point): 12 s (75 k-points) and 13 s (100 k-points) on 4 vCPUs (AMD EPYC).", "HSE06 single point with band energies, 2 runs (8 atoms, 75 k-points): 32 s (bands at 1 k-point) and 37 s (bands at 5 k-points) on 16 vCPUs (AMD EPYC).", "HSE06 single point, 2 runs: 54 s (8 atoms, 75 k-points) and 69 min (48 atoms, 6 k-points, cell with vacuum) on 16 vCPUs (AMD EPYC).", "Together these used 29 vCPU-hours.", "These runs were for 4 cuts of its faces together."]}}